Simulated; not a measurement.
{"formula": "Rb3Ac2InO6", "space_group": "C2/m", "property": "spin–orbit splittings at the band edges", "method": {"name": "r²SCAN with spin–orbit coupling", "program": "dft", "known_error": "In our tests on 11 semiconductors with no atom heavier than tellurium, r²SCAN's split-off energies were typically 5% under the measured ones (in Carrier and Wei, arXiv:cond-mat/0403409), while its gaps are usually too narrow, and its spin splittings have had only one test against measurement (Sakano et al., arXiv:1205.3005)."}, "notes": ["The bands, and so the gap, were made self-consistent with spin–orbit coupling, with no atom moved.", "The crystal has an inversion, which with time reversal keeps every level twofold, so no band's spins are split.", "Coordinates of k are in the reciprocal axes of the conventional cell.", "The remaining notes are on the crystal's structure and ground state.", "The gap in r²SCAN is typically 20 to 30% too narrow, by our tests.", "With spin–orbit coupling a gap in r²SCAN is usually too narrow, so it needn't be nearer the real one than the gap without."], "values": {"r²SCAN_gap_without_the_coupling_eV": 2.72, "r²SCAN_gap_with_the_coupling_eV": 2.59, "valence_top_at": "near k = (0.27, 0, 0.27)", "conduction_bottom_at": "Γ", "valence_spin_splitting_meV": 0, "valence_spin_splitting_coefficient_α_eV_Å": 0, "conduction_spin_splitting_meV": 0, "conduction_spin_splitting_coefficient_α_eV_Å": 0}, "structure": {"cell": {"a": 6.385, "b": 11.061, "c": 6.898, "beta": 107.76}, "sites": [["Rb", "2a", 0, 0, 0], ["Rb", "4g", 0, 0.3408, 0], ["In", "2d", 0, 0.5, 0.5], ["Ac", "4h", 0, 0.167, 0.5], ["O", "4i", 0.2548, 0, 0.6843], ["O", "8j", 0.2133, 0.3478, 0.6844]], "relaxed_in": "r²SCAN", "starting_structure": "a calculated one from the Alexandria database"}, "ground_state": {"method": "r²SCAN", "program": "dft", "energy_above_hull_meV_per_atom": 65, "magnetic_order": "none"}, "notes_on_the_results": {"notes": ["Without the coupling, neither edge is a threefold level that lies clear of the other bands, so no split-off energy is given."]}, "run_times": {"this_property": ["r²SCAN+SOC single point with band energies (12 atoms, 36 k-points, with a search for the band edges over many further k-points): 5.8 min on 16 vCPUs (Intel Xeon)."]}}